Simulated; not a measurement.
{"material": "Re(0001) on N-ended TaN(10−12) (tungsten carbide structure)", "family": "metal films on conducting carbides and nitrides", "design": {"metal": "Re(0001)", "substrate": "theta-TaN(10-12):N"}, "interface": "Re(0001) on N-ended TaN(10−12) (tungsten carbide structure)", "metal_structure": "hcp", "model": "A clean film on a clean face, at 0 K. It is strained to a common cell with at least six of its atoms to a layer, and never to a smaller one or a multiple of that, even where the two lattices match, so it usually meets the face at many different sites. The work of adhesion is the work to part them, or twice the metal's surface energy if that is less. The contact angle follows from it by the Young–Dupré equation.", "method": "r²SCAN+rVV10 with PAW at 450 eV, in the DFT code. The learned potential PET-MAD searched for the face's reconstruction and the film's placing, and DFT relaxed the lowest that it found, with the ceramic's lower half held and the film's outer layers rigid. There is no dipole correction. Each material's crystal and surface energy, and an insulator's band edges, were calculated once beforehand, and aren't among this design's timed runs.", "check_against_measurements": {"summary": "The work of adhesion was compared with published wetting, mostly read at second hand (Samsonov 1980, Xiao 1996, Nicholas 1998, Frage 2002, and others). Nearly all is of liquid drops, whose works were divided by 0.78, the median ratio of the liquids' measured tensions to the calculated surface energies. Only six pairs on these crystals were scored, too few for a verdict. Changes between Ag, Cu, Co and Ni on TiN were 0.89 J/m² off, against 1.68 for predicting none. The one change of substrate was 2.7 J/m² off, against a single doubtful angle for Co on ZrN, so the least change is supported only for a change of metal. On TiN and TiC, Ag, Cu, Co and Sn came out 0.5 to 1.2 J/m² too high. Pairs that reacted in the laboratory or were disputed were left out, though some are allowed here, such as Co on TiC. The angle was not scored, and the height is unchecked. Those six are all on the rock salt structure. Two that were found later, Cu on Mo₂C and Ag on Ti₂SnC, were missed by 0.1 and 0.2 J/m². The second was calculated to wet fully, so its value is just twice silver's surface energy. The other structures are unchecked, as are films of Sb, Bi and compounds.", "properties": {"work of adhesion": {"bar": "missed, with an error in a change of 1.30 J/m² where at most 0.45 was allowed, on 4 independent changes where 8 were needed", "least_change_taken_as_resolved": "1.5 J/m²"}}}, "known_limit": "The work to part is the strained film's, while the metal's surface energy is the unstrained one. The contact angle, the cap on the work of adhesion and any interface energy therefore mix the two, and may be biased where the strain changes the film's area by over 5%, as it does in this cell. The size of that bias wasn't calculated.", "warnings": ["This face's ending names its highest atoms, or an ionic crystal's highest cation, which needn't make up its whole outer plane."], "work_of_adhesion_J_per_m2": 3.12, "work_to_part_J_per_m2": 3.12, "work_to_part_before_sides_relax_J_per_m2": 4.6, "work_to_part_by_PET_MAD_J_per_m2": 2.98, "given_back_as_sides_relax_J_per_m2": {"film": 0.26, "ceramic": 1.22}, "contact_angle_degrees": 91, "metal_surface_energy_J_per_m2": 3.21, "ceramic_surface_energy_mean_of_both_faces_J_per_m2": 3.75, "first_layer_above_highest_ceramic_atom_angstrom": 1.47, "first_layer_to_nearest_ceramic_atom": {"Re–N": {"least_angstrom": 1.94, "mean_angstrom": 2.37, "film_atoms": 12, "film_atoms_near_the_least": 7, "near_means_within_angstrom": 0.35}, "Re–Ta": {"least_angstrom": 2.53, "mean_angstrom": 2.99, "film_atoms": 12, "film_atoms_near_the_least": 6, "near_means_within_angstrom": 0.35}}, "in_the_top_angstrom_of_a_cell_of_the_bare_face": "1 N and 1 Ta", "area_angstrom2": 85.5, "film_principal_strains": [0.0599, 0.0243], "angle_as_laid_between_film_shortest_in_plane_bond_and_face_shortest_repeat_degrees": 30.9, "k_mesh": [4, 2, 1], "crystals": ["TaN is indexed in P-6m2, with a = 2.930 Å, c = 2.880 Å, as DFT relaxed it. It started from the Crystallography Open Database's entry 1538016, which PET-MAD relaxed first."], "structure_relaxed_by_PET_MAD": {"cell_angstrom": [[5.214, 2.618, 0.0], [-6.573, 13.091, 0.0], [0.0, 0.0, 27.318]], "elements": ["N", "N", "N", "N", "N", "Ta", "Ta", "Ta", "Ta", "Ta", "N", "N", "N", "N", "N", "Ta", "Ta", "Ta", "Ta", "Ta", "N", "N", "N", "N", "N", "Ta", "Ta", "Ta", "Ta", "Ta", "N", "N", "N", "N", "N", "Ta", "Ta", "Ta", "Ta", "Ta", "N", "N", "N", "N", "N", "Ta", "Ta", "Ta", "Ta", "Ta", "N", "N", "N", "N", "N", "Ta", "Ta", "Ta", "Ta", "Ta", "N", "N", "N", "N", "N", "Ta", "Ta", "Ta", "Ta", "Ta", "Re", "Re", "Re", "Re", "Re", "Re", "Re", "Re", "Re", "Re", "Re", "Re", "Re", "Re", "Re", "Re", "Re", "Re", "Re", "Re", "Re", "Re", "Re", "Re", "Re", "Re", "Re", "Re", "Re", "Re", "Re", "Re", "Re", "Re", "Re", "Re", "Re", "Re", "Re", "Re", "Re", "Re", "Re", "Re", "Re", "Re", "Re", "Re"], "positions_angstrom": [[0.486, 11.696, 13.684], [1.739, 9.13, 13.413], [3.053, 6.508, 13.822], [4.407, 3.795, 13.761], [-0.839, 14.287, 13.415], [-1.463, 12.373, 12.944], [-0.172, 9.759, 12.949], [1.112, 7.188, 12.915], [2.51, 4.533, 12.998], [3.806, 1.844, 12.903], [-1.981, 8.821, 12.319], [-0.688, 6.241, 12.315], [0.646, 3.606, 12.419], [1.966, 0.962, 12.299], [-3.307, 11.471, 12.326], [-3.896, 9.517, 11.772], [-2.569, 6.913, 11.678], [-1.266, 4.287, 11.78], [0.051, 1.663, 11.775], [-5.188, 12.143, 11.674], [-0.67, 11.137, 11.241], [0.606, 8.518, 11.165], [1.959, 5.905, 11.278], [3.273, 3.28, 11.265], [-2.007, 13.73, 11.161], [-2.592, 11.802, 10.368], [-1.287, 9.198, 10.366], [0.035, 6.561, 10.364], [1.337, 3.952, 10.427], [2.654, 1.346, 10.357], [-3.251, 8.211, 9.983], [-1.93, 5.575, 9.986], [-0.619, 2.97, 10.025], [0.689, 0.358, 9.979], [-4.556, 10.816, 9.984], [0.044, 11.497, 9.161], [1.359, 8.878, 9.161], [2.674, 6.26, 9.161], [3.988, 3.642, 9.161], [-1.27, 14.115, 9.161], [-1.896, 10.522, 8.696], [-0.582, 7.904, 8.696], [0.733, 5.286, 8.696], [2.048, 2.667, 8.696], [-3.211, 13.14, 8.696], [-3.846, 11.183, 7.897], [-2.531, 8.564, 7.897], [-1.216, 5.946, 7.897], [0.098, 3.328, 7.897], [1.413, 0.71, 7.897], [0.74, 10.206, 7.48], [2.054, 7.588, 7.48], [3.369, 4.969, 7.48], [-1.89, 15.442, 7.48], [-0.575, 12.824, 7.48], [-1.22, 10.862, 6.587], [0.094, 8.243, 6.587], [1.409, 5.625, 6.587], [2.724, 3.007, 6.587], [-2.535, 13.48, 6.587], [-3.189, 9.873, 6.297], [-1.874, 7.255, 6.297], [-0.56, 4.637, 6.297], [0.755, 2.019, 6.297], [-4.504, 12.492, 6.297], [-5.152, 10.525, 5.5], [-3.837, 7.907, 5.5], [-2.522, 5.289, 5.5], [-1.208, 2.67, 5.5], [-6.466, 13.143, 5.5], [1.417, 6.54, 15.385], [4.005, 8.028, 15.272], [1.579, 9.401, 15.341], [-0.874, 11.083, 15.276], [4.186, 10.772, 15.252], [1.743, 12.516, 15.214], [-0.691, 14.005, 15.342], [-3.258, 15.554, 15.352], [1.952, 15.22, 15.247], [-0.426, 16.857, 15.247], [-2.76, 18.243, 15.328], [-0.312, 19.568, 15.295], [3.038, 6.678, 17.472], [5.553, 7.925, 17.431], [3.206, 9.479, 17.382], [0.836, 11.013, 17.37], [0.582, 8.138, 17.378], [3.405, 12.283, 17.353], [1.01, 13.831, 17.361], [-1.383, 15.406, 17.394], [-1.623, 12.524, 17.37], [1.225, 16.665, 17.403], [-1.143, 18.196, 17.423], [-3.811, 16.939, 17.451], [1.337, 6.697, 19.593], [3.945, 8.007, 19.593], [1.545, 9.534, 19.593], [-0.854, 11.061, 19.593], [4.153, 10.843, 19.593], [1.753, 12.37, 19.593], [-0.646, 13.898, 19.593], [-3.045, 15.425, 19.593], [1.962, 15.207, 19.593], [-0.438, 16.734, 19.593], [-2.837, 18.262, 19.593], [-0.23, 19.571, 19.593], [3.006, 6.625, 21.818], [5.613, 7.934, 21.818], [3.214, 9.461, 21.818], [0.815, 10.988, 21.818], [0.607, 8.152, 21.818], [3.422, 12.298, 21.818], [1.023, 13.825, 21.818], [-1.376, 15.352, 21.818], [-1.584, 12.516, 21.818], [1.231, 16.662, 21.818], [-1.168, 18.189, 21.818], [-3.775, 16.88, 21.818]]}, "structure_relaxed_by_DFT": {"cell_angstrom": [[5.214, 2.618, 0.0], [-6.573, 13.091, 0.0], [0.0, 0.0, 27.318]], "elements": ["N", "N", "N", "N", "N", "Ta", "Ta", "Ta", "Ta", "Ta", "N", "N", "N", "N", "N", "Ta", "Ta", "Ta", "Ta", "Ta", "N", "N", "N", "N", "N", "Ta", "Ta", "Ta", "Ta", "Ta", "N", "N", "N", "N", "N", "Ta", "Ta", "Ta", "Ta", "Ta", "N", "N", "N", "N", "N", "Ta", "Ta", "Ta", "Ta", "Ta", "N", "N", "N", "N", "N", "Ta", "Ta", "Ta", "Ta", "Ta", "N", "N", "N", "N", "N", "Ta", "Ta", "Ta", "Ta", "Ta", "Re", "Re", "Re", "Re", "Re", "Re", "Re", "Re", "Re", "Re", "Re", "Re", "Re", "Re", "Re", "Re", "Re", "Re", "Re", "Re", "Re", "Re", "Re", "Re", "Re", "Re", "Re", "Re", "Re", "Re", "Re", "Re", "Re", "Re", "Re", "Re", "Re", "Re", "Re", "Re", "Re", "Re", "Re", "Re", "Re", "Re", "Re", "Re"], "positions_angstrom": [[0.508, 11.713, 13.655], [1.731, 9.168, 13.37], [3.04, 6.499, 13.792], [4.436, 3.809, 13.744], [-0.818, 14.258, 13.389], [-1.462, 12.373, 12.932], [-0.197, 9.76, 12.972], [1.118, 7.219, 12.899], [2.55, 4.543, 12.982], [3.801, 1.83, 12.906], [-1.977, 8.827, 12.334], [-0.675, 6.252, 12.316], [0.661, 3.607, 12.421], [1.987, 0.963, 12.292], [-3.293, 11.475, 12.338], [-3.865, 9.536, 11.751], [-2.556, 6.905, 11.65], [-1.237, 4.304, 11.757], [0.079, 1.667, 11.748], [-5.187, 12.155, 11.654], [-0.657, 11.142, 11.236], [0.623, 8.516, 11.168], [1.971, 5.918, 11.269], [3.295, 3.279, 11.263], [-1.992, 13.741, 11.163], [-2.585, 11.81, 10.369], [-1.275, 9.2, 10.372], [0.043, 6.567, 10.365], [1.351, 3.956, 10.421], [2.665, 1.349, 10.358], [-3.234, 8.22, 9.996], [-1.913, 5.579, 9.989], [-0.6, 2.979, 10.027], [0.704, 0.368, 9.985], [-4.544, 10.826, 9.994], [0.044, 11.497, 9.161], [1.359, 8.878, 9.161], [2.674, 6.26, 9.161], [3.988, 3.642, 9.161], [-1.27, 14.115, 9.161], [-1.896, 10.522, 8.696], [-0.582, 7.904, 8.696], [0.733, 5.286, 8.696], [2.048, 2.667, 8.696], [-3.211, 13.14, 8.696], [-3.846, 11.183, 7.897], [-2.531, 8.564, 7.897], [-1.216, 5.946, 7.897], [0.098, 3.328, 7.897], [1.413, 0.71, 7.897], [0.74, 10.206, 7.48], [2.054, 7.588, 7.48], [3.369, 4.969, 7.48], [-1.89, 15.442, 7.48], [-0.575, 12.824, 7.48], [-1.22, 10.862, 6.587], [0.094, 8.243, 6.587], [1.409, 5.625, 6.587], [2.724, 3.007, 6.587], [-2.535, 13.48, 6.587], [-3.189, 9.873, 6.297], [-1.874, 7.255, 6.297], [-0.56, 4.637, 6.297], [0.755, 2.019, 6.297], [-4.504, 12.492, 6.297], [-5.152, 10.525, 5.5], [-3.837, 7.907, 5.5], [-2.522, 5.289, 5.5], [-1.208, 2.67, 5.5], [-6.466, 13.143, 5.5], [1.418, 6.566, 15.355], [3.984, 7.984, 15.28], [1.632, 9.415, 15.296], [-0.873, 11.105, 15.275], [4.129, 10.739, 15.157], [1.724, 12.481, 15.179], [-0.666, 14.009, 15.316], [-3.281, 15.543, 15.31], [1.893, 15.198, 15.158], [-0.451, 16.891, 15.234], [-2.811, 18.216, 15.32], [-0.307, 19.583, 15.24], [3.005, 6.704, 17.407], [5.538, 7.958, 17.392], [3.189, 9.524, 17.354], [0.836, 11.035, 17.302], [0.564, 8.182, 17.302], [3.434, 12.3, 17.312], [0.976, 13.834, 17.336], [-1.406, 15.414, 17.336], [-1.653, 12.539, 17.3], [1.242, 16.666, 17.338], [-1.15, 18.23, 17.376], [-3.843, 16.979, 17.389], [1.328, 6.7, 19.544], [3.936, 8.009, 19.544], [1.536, 9.536, 19.544], [-0.863, 11.063, 19.544], [4.144, 10.845, 19.544], [1.744, 12.372, 19.544], [-0.655, 13.9, 19.544], [-3.054, 15.427, 19.544], [1.953, 15.209, 19.544], [-0.447, 16.736, 19.544], [-2.846, 18.264, 19.544], [-0.239, 19.573, 19.544], [2.997, 6.627, 21.768], [5.604, 7.936, 21.768], [3.205, 9.463, 21.768], [0.806, 10.991, 21.768], [0.598, 8.154, 21.768], [3.413, 12.3, 21.768], [1.014, 13.827, 21.768], [-1.385, 15.354, 21.768], [-1.593, 12.518, 21.768], [1.222, 16.664, 21.768], [-1.177, 18.191, 21.768], [-3.784, 16.882, 21.768]]}, "run_times": ["search of a film's placings with PET-MAD (118 atoms): 55 s on 16 vCPUs (Intel Xeon).", "r²SCAN+rVV10 relaxation of a slab, 5 runs (48 to 118 atoms): 32 to 535 s each on 16 vCPUs (AMD EPYC)."]}